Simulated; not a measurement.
{"formula": "Fe3C", "space_group": "Pnma", "property": "relaxed structure and ground state", "method": {"name": "rev-vdW-DF2", "program": "VASP 6.6.1", "in_general": "The crystal is relaxed with density functional theory in VASP, a plane-wave PAW code, using rev-vdW-DF2, a nonlocal van der Waals functional, with spin. DFT starts from a learned potential's guess (PET-MAD or PET-OMat) where that lies near the starting structure, and from the starting structure too where the guess goes far. A few collinear magnetic orders are tried wherever a moment survives, and the relaxation keeps the starting symmetry unless such an order lowers it. All this is at 0 K, for perfectly ordered crystals, without zero-point energy, spin–orbit coupling or a Hubbard U. VASP gives the energies, forces and stresses, and our own optimiser moves the atoms and the cell, with the stress corrected for the finite cutoff.", "caveats": ["This functional's exchange is a GGA's, which makes a magnetic insulator's gap far too narrow, or closes it. In our test rev-vdW-DF2 gave NiCl₂ 1.0 eV, where HSE06 gave 4.2."]}, "notes": ["This functional's exchange is a GGA's, which makes a magnetic insulator's gap far too narrow, or closes it. In our test rev-vdW-DF2 gave NiCl₂ 1.0 eV, where HSE06 gave 4.2."], "values": {"volume_Å3_per_atom": 9.26, "density_g_per_cm3": 8.05, "formation_energy_eV_per_atom": 0.007, "band_gap_eV": 0.0, "magnetic_order": "ferromagnetic", "net_spin_moment_μB_per_formula_unit": 5.32, "largest_atomic_spin_moment_μB": 1.8}, "structure": {"cell": {"a": 4.987, "b": 6.692, "c": 4.442}, "sites": [["Fe", "4c", 0.0352, 0.25, 0.162], ["Fe", "8d", 0.1781, 0.0679, 0.6676], ["C", "4c", 0.3778, 0.25, 0.9366]], "relaxed_in": "rev-vdW-DF2", "starting_structure": "a measured one from the Crystallography Open Database", "before_relaxation": {"space_group": "Pnma", "cell": {"a": 5.092, "b": 6.741, "c": 4.527}, "sites": [["Fe", "4c", 0.0388, 0.25, 0.1578], ["Fe", "8d", 0.1834, 0.0689, 0.6656], ["C", "4c", 0.3764, 0.25, 0.9426]]}}, "measured": ["Measured at an unlisted temperature: a = 5.092 Å, b = 6.741 Å and c = 4.527 Å (Fruchart et al., Journal of Solid State Chemistry, 1984; COD 1008725). The relaxed volume is 4.6% smaller. In the measured cell, the relaxed fractional coordinates put every atom within 0.03 Å of its measured place."], "notes_on_the_results": {"notes": ["Relaxed Fe₃C: space group Pnma, 16 atoms in the primitive cell, 9.26 Å³ per atom, 8.05 g/cm³", "Neighbours: Fe1 has 2 C at 1.95 and 1.98 Å (144° apart) and 12 Fe at 2.50 to 2.65 Å. Fe2 has 3 C (1 at 1.98, 1 at 1.99 and 1 at 2.38 Å, the nearest two 98° apart) and 11 Fe at 2.44 to 2.65 Å. C has 8 Fe (6 at 1.95 to 1.99 and 2 at 2.38 Å).", "Formation energy: 0.007 eV per atom, from ferromagnetic bcc Fe (space group Im-3m) and graphite (space group P6_3/mmc).", "Magnetism: ferromagnetic, with a net moment of 5.32 μB per formula unit (μ₀M = 1.672 T). The moments within atomic spheres, whose radii are about 0.4 of each atom's shortest bond and so grow with it, are Fe1 1.80, Fe2 1.70, C −0.12 μB.", "This is the lowest state found from 16 collinear starts. On the structure relaxed from parallel spins, rougher runs with fewer k-points give the states these energies in meV per Fe, by the share of pairs that are opposed: parallel, 0; none of Fe2–Fe2 at 2.44 Å, all of Fe1–Fe2 at 2.50 Å and all of Fe2–Fe2 at 2.50 Å (1.1 to 1.5 μB on Fe), +73; none of Fe2–Fe2 at 2.44 Å, none of Fe1–Fe2 at 2.50 Å and all of Fe2–Fe2 at 2.50 Å (1.3 μB on Fe), +80; all of Fe2–Fe2 at 2.44 Å, all of Fe1–Fe2 at 2.50 Å and half of Fe2–Fe2 at 2.50 Å (0.9 to 1.3 μB on Fe), +90. With each relaxed and with the full k-points, the best other state lies 56 meV per Fe higher. The list leaves out further states, from +81 up.", "Band gap (rev-vdW-DF2): none, so it is a metal. The density of states at the Fermi level, averaged over about 0.1 eV, is 0.84 per eV per atom. Its spin polarisation is 22%, in favour of the minority spin."]}, "run_times": {"this_calculation": ["VASP, rev-vdW-DF2 single point, 19 runs: from 1.9 min (16 atoms, 36 k-points, spin-polarised, light settings) to 22 min (32 atoms, 80 k-points, spin-polarised, light settings) on 32 vCPUs, summing to 1.9 h.", "The learned potential PET-OMat, finite-difference Hessian to precondition DFT's relaxation, 3 runs (16 atoms): 7 to 10 s each on 4 vCPUs, summing to 27 s.", "VASP, rev-vdW-DF2 relaxation, 3 runs (16 atoms, spin-polarised): from 13 min (144 k-points, 4 steps) to 22 min (320 k-points, 3 steps) on 32 vCPUs, summing to 56 min.", "VASP, rev-vdW-DF2 single point with band energies (16 atoms, 320 k-points, bands at 165 k-points, spin-polarised): 17 min on 32 vCPUs (AMD EPYC).", "Together these used 99 vCPU-hours."]}}